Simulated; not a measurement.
{"material": "amorphous W₃₅Ni₂₅P₂₅B₁₅", "nominal_atomic_percent": {"B": 15.0, "Ni": 25.0, "P": 25.0, "W": 35.0}, "how_its_cells_were_made": "The learned potential PET-MAD-S 1.6 cooled 6 melts of about 100 atoms (starting temperature 4100 to 4400 K) at 110 to 120 K/ps, with its pressure corrected to DFT's, to 45% of their starting temperature, and then to 300 K in a few ps. VASP, in r²SCAN at one k-point, without spin, then relaxed each glass's atoms and volume at 0 K. So fast a quench leaves more disorder than a real glass has, and the composition may really crystallise or unmix.", "cell": "Number 3 of 6. One cell's values scatter about the glass's.", "atoms_in_the_cell": {"B": 15, "Ni": 25, "P": 25, "W": 35}, "structure": {"method": "A learned potential's quench, relaxed in r²SCAN by VASP.", "cubic_cell_side_angstrom": 10.84, "positions_angstrom": {"B": [[1.0, 0.23, 0.89], [3.91, 0.45, 3.32], [10.82, 3.17, 9.97], [2.69, 3.67, 0.41], [1.88, 5.13, 0.82], [5.99, 9.12, 3.24], [6.03, 8.64, 5.0], [2.92, 1.84, 3.33], [1.12, 4.61, 3.18], [5.55, 7.59, 3.65], [3.03, 7.22, 4.07], [2.32, 4.89, 9.97], [8.59, 0.38, 3.75], [3.16, 6.03, 6.91], [4.4, 3.26, 0.79]], "Ni": [[4.61, 6.05, 2.9], [8.57, 6.28, 1.65], [10.53, 7.59, 8.62], [0.98, 8.0, 4.12], [0.24, 5.22, 9.91], [4.42, 9.73, 9.49], [7.0, 4.64, 8.14], [2.36, 9.58, 0.47], [5.83, 2.62, 5.22], [9.43, 3.57, 5.21], [1.08, 1.33, 6.74], [1.61, 6.28, 8.03], [10.82, 5.34, 1.48], [9.33, 3.97, 8.77], [6.5, 4.9, 5.67], [10.32, 5.22, 6.86], [8.84, 8.79, 1.48], [2.08, 6.33, 2.47], [6.46, 9.68, 10.66], [0.81, 3.03, 1.15], [2.48, 7.88, 6.18], [0.44, 8.37, 1.71], [8.0, 9.06, 3.94], [6.97, 5.65, 10.46], [6.4, 3.57, 0.7]], "P": [[0.09, 10.78, 8.19], [7.5, 2.08, 1.8], [4.17, 8.06, 0.06], [8.71, 8.61, 5.93], [0.44, 6.98, 6.13], [8.7, 6.06, 8.46], [2.49, 10.13, 6.32], [8.4, 10.49, 10.72], [7.88, 2.1, 4.65], [10.21, 7.11, 0.19], [2.3, 3.04, 6.09], [5.12, 1.8, 7.25], [7.53, 0.17, 6.55], [10.18, 3.6, 2.85], [5.16, 5.19, 9.02], [6.5, 5.46, 1.82], [8.43, 5.62, 5.42], [6.36, 8.85, 8.63], [2.45, 8.49, 2.47], [10.5, 0.41, 4.35], [3.48, 0.73, 9.51], [7.31, 2.89, 9.6], [10.18, 2.75, 7.08], [4.71, 4.41, 4.39], [9.7, 7.85, 3.24]], "W": [[3.84, 9.29, 4.25], [1.22, 1.33, 9.79], [1.02, 2.48, 4.14], [3.09, 3.91, 2.55], [9.79, 0.76, 1.53], [8.82, 9.63, 8.14], [4.58, 10.04, 1.64], [6.66, 0.58, 8.73], [2.3, 5.28, 5.03], [10.64, 9.61, 10.35], [1.65, 10.81, 2.97], [4.22, 5.58, 0.33], [2.93, 1.47, 1.06], [5.41, 1.27, 0.19], [7.09, 7.23, 6.97], [8.18, 7.81, 9.98], [6.18, 7.75, 1.46], [7.19, 10.62, 2.06], [3.67, 3.13, 9.39], [7.79, 2.52, 7.04], [9.12, 3.33, 0.59], [5.16, 2.16, 2.8], [6.18, 0.07, 4.55], [1.43, 3.72, 8.21], [1.99, 9.1, 8.64], [4.88, 9.42, 6.79], [4.32, 4.14, 6.87], [1.83, 7.14, 10.46], [9.28, 1.38, 9.37], [7.81, 4.0, 3.16], [10.34, 5.76, 4.11], [0.16, 9.36, 6.3], [3.63, 1.11, 5.41], [4.75, 6.85, 5.53], [4.12, 7.3, 8.35]]}}, "density": {"method": "The volume that VASP's r²SCAN gave after the learned potential's quench.", "known_error": "Against 31 measured amorphous metals it was 3% high on average, and its root-mean-square error in a change was 9%.", "g_per_cm3": 11.5}, "resistivity": {"method": "Calculated by the Kubo–Greenwood formula, in r²SCAN without spin, by our plane-wave PAW DFT code, at 500 eV on a shifted 3×3×3 mesh. The formula's delta function is broadened to a half-width of 0.1 eV at 1/e of its height. The conductivity is averaged over the axes. The structure is VASP's relaxed one, with no thermal motion, so the temperature enters only by the Fermi function. Spin–orbit coupling, localisation beyond the cell, and a real sample's impurities, voids and surfaces are left out.", "known_error": "It narrowly missed our bar on 93 measured amorphous metals with under 40% of Mn, Fe and Co. It was about 10% low on average, and the root-mean-square error of the logarithm was 26% (32% among films), against 53% for one constant. By a split made afterwards, the 71 that are based on transition metals give 21% against 28%, with 83% of clearly different pairs in the right order, where our bar is 85%. All ten that measure over 300 µΩ cm came out at 0.4 to 0.7 of that. Only one of the 93 held nitrogen, and none was a boride or phosphide of an early transition metal.", "cautions": ["Some of these results are doubtful; see the notes after them."], "at_300_k_microohm_cm": 230.0, "at_other_broadenings_microohm_cm": {"0.05 eV": 238.0, "0.2 eV": 216.0, "0.4 eV": 196.0}, "notes_on_the_results": {"cautions": ["In this cell, the program found no broadening at which the conductivity is level at 300 K.", "The ten checked alloys that were calculated at over 200 µΩ cm came out at 0.5 to 1.4 of their measured values, and mostly too low."]}}, "density_of_states": {"method": "Our sums over the same levels, in r²SCAN without spin, by our plane-wave PAW DFT code, each broadened by exp(−x²/s²) with s = 0.15 eV, and counting both spins.", "known_error": "It wasn't checked against measurements. A measured Sommerfeld coefficient is larger than the bare one, by the electrons' coupling to vibrations and spins.", "at_the_fermi_level_per_ev_and_atom": 0.43}, "run_times": ["r²SCAN ground state and Kubo–Greenwood sums in our DFT code (100 atoms): 138 s on 16 vCPUs (AMD EPYC)."]}